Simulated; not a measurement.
{"material": "Pm-3m NiAl(110) on Pm-3m LaZn(100)", "family": "joints between two conductors", "design": {"substrate": "LaZn", "film": "NiAl", "fit": 1}, "method": "One abrupt interface between two stoichiometric slabs in vacuum, at 0 K, with the film strained to the substrate. Indices are on the axes of each space group's standard setting. Each crystal was relaxed beforehand in r²SCAN+rVV10 in VASP. The learned potential PET-MAD ranked its faces and endings, and with D3 chose the arrangement, and but for magnetic metals and some other magnets set the film's thinning and inner displacements and each slab's far face, which DFT holds as they are. r²SCAN+rVV10 in our DFT code (PAW, 480 eV, dipole correction) relaxed up to 6 Å on each side of the interface, and the same atoms of each slab alone, for up to three pairs of endings. The values are those of the pair with the highest work of separation less the cost of its two cuts, which is the potential's less what the bare slabs gain in DFT.", "check_against_measurements": {"summary": "The works were compared with published values for 30 pairs. The 6 pairs of solid elements, whose values rest on estimated surface energies, were 0.27 J/m² off (root mean square), but the 24 of a metal on a carbide, nitride or boride, mostly measured as liquid drops and then raised by 28% (the median by which the solid metals' calculated surface energies exceed their liquids' measured surface tensions), were 1.3 J/m² too high on average, and their differences hardly beat predicting none (1.15 against 1.26 J/m²). The work functions of 41 faces, nearly all of elements, were 0.31 eV off, and 0.11 eV too low on average. Works between other compounds, and the distance, are unchecked. About a fifth of the library was added after this comparison: most of its magnets, ordered alloys and semimetals, every crystal of over 24 atoms, and those with Pr, Nd or a noble gas.", "properties": {"work of separation": {"bar": "missed, with an error in a change of 1.18 J/m², against a bar of 0.45 and 1.44 for predicting no change", "least_change_taken_as_resolved": "1.45 J/m²"}, "contact potential": {"bar": "missed, with an error in a change of 0.41 eV, against a bar of 0.30 and 0.82 for predicting no change", "least_change_taken_as_resolved": "0.45 eV"}}}, "warnings": ["Nothing tests how far the two crystals would react in time, or whether this interface could be grown. Other faces, endings or oxygen contents can give very different values."], "substrate": {"formula": "LaZn", "space_group": "Pm-3m", "lattice_lengths_A": [3.736, 3.736, 3.736], "face": "(100)", "cells_in_the_ending": 1, "outer_planes_before_relaxing": "Zn, La at 1.9 Å", "on_the_relaxed_bare_face": "each element's outermost atom lies at a depth of 0.0 Å for Zn and 1.8 Å for La", "bare_work_function_eV": 4.1}, "film": {"formula": "NiAl", "space_group": "Pm-3m", "lattice_lengths_A": [2.857, 2.857, 2.857], "face": "(110)", "cells_in_the_ending": 1, "outer_planes_before_relaxing": "NiAl, NiAl at 2.0 Å", "on_the_relaxed_bare_face": "each element's outermost atom lies at a depth of 0.0 Å for Al and 0.2 Å for Ni", "note": "The lattice lengths are the unstrained crystal's, and the bare levels the strained film's.", "bare_work_function_eV": 4.86}, "fit": "6 cells of NiAl(110) on 5 of LaZn(100), with [001] along [012], in 69.8 Å² and 112 atoms; the film is strained by +3.4% and −2.5% in the plane and +0.7% along its normal", "values": {"work_of_separation_J_per_m2": 2.56, "shortest_distance_across_A": 2.36, "contact_potential_eV": 0.76}, "standard_errors": {}, "definitions": {"work_of_separation_J_per_m2": "The energy to part the interface into two relaxed slabs, with the film still strained.", "shortest_distance_across_A": "The shortest distance between an atom of the substrate and one of the film.", "contact_potential_eV": "The film's work function less the substrate's, on the bare faces that join."}, "search": ["the learned potential PET-MAD, with D3's dispersion, relaxed 32 placings of 2 pairs of endings, and has a work of separation of 2.56 J/m² for this one", "LaZn ends, before relaxing and in one cell of its face, in Zn, La at 1.9 Å", "NiAl ends, before relaxing and in one cell of its face, in NiAl, NiAl at 2.0 Å"], "other_endings": ["in the same DFT with LaZn ending in La, Zn at 1.9 Å, which ranks 0.21 J/m² behind: contact potential +1.94 eV and work of separation 2.38 J/m², with a bare work function of 2.92 eV for LaZn and Ni–La nearest across (its joined cell's furthest atom, of La, moved 0.33 Å)"], "bonding": "shortest distance across 2.36 Å (Ni–Zn, the film's atom first); contacts within 1.17 times their covalent radii and 0.7 Å of both atoms' shortest: Ni–Zn 10.0 per nm² at 2.36–2.86 Å, Al–Zn 11.5 per nm² at 2.45–2.77 Å, Ni–La 1.4 per nm² at 3.05 Å", "structure": {"cell_A": [[3.736, 7.473, 0.0], [-7.473, 3.736, 0.0], [0.0, 0.0, 38.4]], "symbols": "La Zn La Zn La Zn La Zn La Zn La Zn La Zn La Zn La Zn La Zn La Zn La Zn La Zn La Zn La Zn La Zn La Zn La Zn La Zn La Zn Ni Al Ni Al Ni Al Ni Al Ni Al Ni Al Ni Al Ni Al Ni Al Ni Al Ni Al Ni Al Ni Al Ni Al Ni Al Ni Al Ni Al Ni Al Ni Al Ni Al Ni Al Ni Al Ni Al Ni Al Ni Al Ni Al Ni Al Ni Al Ni Al Ni Al Ni Al Ni Al Ni Al Ni Al Ni Al Ni Al", "substrate_atoms": 40, "positions_from_the_learned_potential_A": [[-3.74, 3.73, 6.93], [-1.87, 5.6, 8.55], [-3.74, 3.74, 10.51], [-1.87, 5.6, 12.3], [-3.74, 3.74, 14.17], [-1.5, 5.69, 16.18], [-3.69, 3.89, 17.03], [-2.08, 5.21, 19.3], [-3.74, 7.46, 6.93], [-1.87, 9.34, 8.55], [-3.74, 7.47, 10.51], [-1.87, 9.34, 12.3], [-3.74, 7.47, 14.17], [-1.99, 9.33, 16.09], [-3.48, 7.67, 18.21], [-1.48, 10.01, 19.22], [-3.74, 11.2, 6.93], [-5.6, 5.6, 8.55], [3.74, 7.47, 10.51], [-5.6, 5.6, 12.3], [0.0, 0.0, 14.17], [-5.74, 5.75, 16.02], [-0.22, 0.24, 18.34], [-5.02, 5.21, 19.24], [-0.0, 3.73, 6.93], [1.87, 5.6, 8.55], [-0.0, 3.74, 10.51], [1.87, 5.6, 12.3], [0.0, 3.74, 14.17], [1.73, 5.59, 16.33], [0.08, 3.38, 18.17], [1.72, 5.49, 19.26], [-0.0, 7.46, 6.93], [-1.87, 1.86, 8.55], [-0.0, 7.47, 10.51], [-1.87, 1.87, 12.3], [0.0, 7.47, 14.17], [-1.79, 1.72, 16.06], [-0.17, 7.51, 18.24], [-2.59, 2.58, 19.39], [-1.64, 9.96, 31.36], [-4.13, 9.65, 31.47], [-3.51, 10.9, 29.36], [-2.26, 8.72, 29.41], [-1.64, 9.96, 27.37], [-4.13, 9.65, 27.36], [-3.51, 10.9, 25.32], [-2.27, 8.72, 25.35], [-1.66, 9.94, 23.33], [-4.14, 9.66, 23.28], [-3.46, 10.86, 21.24], [-2.28, 8.67, 21.24], [2.1, 8.09, 31.36], [-0.39, 7.79, 31.47], [0.23, 9.03, 29.36], [1.48, 6.85, 29.41], [2.1, 8.1, 27.37], [-0.39, 7.78, 27.36], [0.22, 9.03, 25.34], [1.47, 6.85, 25.34], [2.09, 8.1, 23.32], [-0.42, 7.77, 23.29], [0.16, 9.03, 21.32], [1.46, 6.95, 21.26], [-2.88, 7.47, 31.36], [-5.37, 7.16, 31.47], [-4.75, 8.41, 29.36], [-3.51, 6.23, 29.41], [-2.89, 7.47, 27.37], [-5.38, 7.16, 27.36], [-4.75, 8.41, 25.33], [-3.51, 6.23, 25.35], [-2.91, 7.48, 23.32], [-5.39, 7.17, 23.29], [-4.76, 8.41, 21.29], [-3.53, 6.24, 21.28], [0.85, 5.6, 31.36], [-1.64, 5.29, 31.47], [-1.02, 6.54, 29.36], [0.23, 4.36, 29.41], [0.85, 5.6, 27.37], [-1.64, 5.29, 27.36], [-1.01, 6.54, 25.33], [0.23, 4.36, 25.33], [0.86, 5.62, 23.3], [-1.64, 5.32, 23.31], [-1.06, 6.54, 21.21], [0.21, 4.41, 21.27], [-4.13, 4.98, 31.36], [-6.62, 4.67, 31.47], [-6.0, 5.91, 29.36], [-4.75, 3.74, 29.41], [-4.13, 4.98, 27.37], [-6.62, 4.67, 27.36], [-6.0, 5.92, 25.32], [-4.76, 3.74, 25.34], [-4.12, 5.0, 23.34], [-6.63, 4.67, 23.28], [-6.05, 5.96, 21.27], [-4.73, 3.75, 21.39], [-0.39, 3.11, 31.36], [-2.88, 2.8, 31.47], [-2.26, 4.05, 29.36], [-1.02, 1.87, 29.41], [-0.4, 3.11, 27.37], [-2.89, 2.8, 27.36], [-2.26, 4.05, 25.34], [-1.02, 1.87, 25.34], [-0.39, 3.11, 23.31], [-2.89, 2.79, 23.33], [-2.22, 4.02, 21.39], [-0.98, 1.87, 21.26]], "relaxed_positions_A": [[-3.74, 3.73, 6.93], [-1.87, 5.6, 8.55], [-3.74, 3.74, 10.51], [-1.87, 5.6, 12.3], [-3.74, 3.74, 14.17], [-1.63, 5.85, 16.17], [-3.71, 3.89, 17.12], [-2.06, 5.26, 19.38], [-3.74, 7.46, 6.93], [-1.87, 9.34, 8.55], [-3.74, 7.47, 10.51], [-1.87, 9.34, 12.3], [-3.74, 7.47, 14.17], [-1.93, 9.23, 16.07], [-3.64, 7.64, 18.2], [-1.52, 9.96, 19.3], [-3.74, 11.2, 6.93], [-5.6, 5.6, 8.55], [3.74, 7.47, 10.51], [-5.6, 5.6, 12.3], [0.0, 0.0, 14.17], [-5.77, 5.7, 15.98], [-0.25, 0.15, 18.35], [-5.13, 5.21, 19.32], [-0.0, 3.73, 6.93], [1.87, 5.6, 8.55], [-0.0, 3.74, 10.51], [1.87, 5.6, 12.3], [0.0, 3.74, 14.17], [1.78, 5.66, 16.24], [-0.04, 3.48, 17.97], [1.61, 5.44, 19.39], [-0.0, 7.46, 6.93], [-1.87, 1.86, 8.55], [-0.0, 7.47, 10.51], [-1.87, 1.87, 12.3], [0.0, 7.47, 14.17], [-1.81, 1.68, 16.02], [-0.07, 7.57, 18.23], [-2.57, 2.65, 19.49], [-1.6, 9.96, 31.42], [-4.1, 9.65, 31.53], [-3.47, 10.9, 29.41], [-2.23, 8.72, 29.47], [-1.61, 9.96, 27.43], [-4.1, 9.65, 27.42], [-3.47, 10.89, 25.38], [-2.24, 8.72, 25.4], [-1.62, 9.92, 23.36], [-4.09, 9.66, 23.33], [-3.38, 10.86, 21.31], [-2.24, 8.63, 21.28], [2.13, 8.09, 31.42], [-0.36, 7.79, 31.53], [0.26, 9.03, 29.41], [1.51, 6.85, 29.47], [2.13, 8.1, 27.43], [-0.36, 7.78, 27.42], [0.24, 9.03, 25.39], [1.5, 6.85, 25.39], [2.14, 8.1, 23.36], [-0.37, 7.76, 23.35], [0.2, 9.0, 21.38], [1.53, 6.94, 21.33], [-2.85, 7.47, 31.42], [-5.34, 7.16, 31.53], [-4.72, 8.41, 29.41], [-3.47, 6.23, 29.47], [-2.85, 7.47, 27.43], [-5.34, 7.16, 27.42], [-4.73, 8.42, 25.39], [-3.48, 6.23, 25.4], [-2.87, 7.48, 23.36], [-5.34, 7.17, 23.37], [-4.71, 8.4, 21.36], [-3.5, 6.24, 21.31], [0.89, 5.6, 31.42], [-1.6, 5.29, 31.53], [-0.98, 6.54, 29.41], [0.26, 4.36, 29.47], [0.88, 5.61, 27.43], [-1.61, 5.29, 27.42], [-0.98, 6.54, 25.39], [0.26, 4.36, 25.39], [0.91, 5.61, 23.33], [-1.59, 5.31, 23.36], [-0.96, 6.51, 21.26], [0.25, 4.36, 21.31], [-4.1, 4.98, 31.42], [-6.59, 4.67, 31.53], [-5.96, 5.91, 29.41], [-4.72, 3.74, 29.47], [-4.1, 4.98, 27.43], [-6.59, 4.67, 27.42], [-5.97, 5.91, 25.38], [-4.72, 3.74, 25.39], [-4.08, 5.0, 23.36], [-6.58, 4.66, 23.34], [-6.01, 5.96, 21.38], [-4.66, 3.73, 21.42], [-0.36, 3.11, 31.42], [-2.85, 2.8, 31.53], [-2.23, 4.05, 29.41], [-0.98, 1.87, 29.47], [-0.36, 3.11, 27.43], [-2.85, 2.8, 27.42], [-2.22, 4.05, 25.39], [-0.99, 1.87, 25.4], [-0.34, 3.1, 23.35], [-2.85, 2.77, 23.38], [-2.18, 4.02, 21.48], [-0.93, 1.84, 21.28]], "largest_force_eV_per_A": 0.018}, "run_times": ["structure search with the learned potential PET-MAD and D3 (112 atoms): 134 s on 16 vCPUs (Intel Xeon).", "r²SCAN+rVV10 relaxation of a slab in our DFT code, 3 runs (40 to 112 atoms): 259 to 1,700 s each on 16 vCPUs (Intel Xeon).", "r²SCAN+rVV10 single point of a slab in our DFT code, 3 runs (40 to 112 atoms): 208 to 1,135 s each on 16 vCPUs (Intel Xeon).", "r²SCAN+rVV10 relaxation of a slab in our DFT code, 2 runs (72 to 112 atoms): 74 to 303 s each on 16 vCPUs (Intel Xeon).", "r²SCAN+rVV10 single point of a slab in our DFT code, 2 runs (72 to 112 atoms): 54 to 222 s each on 16 vCPUs (Intel Xeon)."]}